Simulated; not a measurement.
{"subject": "Diffusion of one Ag adatom on graphene under 3% of biaxial tension", "series": ["Adatoms on graphene under 3% of biaxial tension, in which the adatom changes", "Ag adatoms on graphene, under strain, in which the biaxial strain changes"], "substrate": "The cell has C₅₀ and one adatom, in 12.64 × 12.64 Å at 60°, and is 15.5 Å high. The sheet is free-standing, with no atom held, and its unstrained r²SCAN+rVV10 lattice constant is 2.455 Å. The clean slab was relaxed in each semilocal method, also from one random shake, which found nothing lower by over 0.02 eV.", "method": {"r²SCAN+rVV10": "Plane-wave PAW in the DFT code, with a cutoff of 450 eV (the middle of a smooth one), 4 × 4 k-points centred on Γ, Gaussian smearing of 0.05 eV extrapolated to zero, and a dipole correction. Spin is collinear, with a free moment. Each site and saddle is converged to 0.03 eV/Å on DFT's own forces, and each saddle's DFT curvature along its path is negative or nearly zero, unless a doubt says otherwise. Forces had an SCF tolerance of 1e-6 eV an atom, which is looser than the default. Each energy had the default, and the program's search for lower electronic states.", "rev-vdW-DF2": "Converged in the same way at its own lattice constant (+0.4%), with a cutoff of 420 eV. r²SCAN+rVV10's points didn't give its barriers, so it had a search of its own, from those paths.", "PBEsol": "Converged in the same way at its own lattice constant (+0.2%), with a cutoff of 420 eV. r²SCAN+rVV10's points didn't give its barriers, so it had a search of its own, from those paths.", "search": "The learned potential PET-MAD-S v1.6.0, corrected to this case's 19 r²SCAN+rVV10 points, proposed the structures. From 4 unlike places it found 1 site and traced 1 path between sites. Exchange with the surface's atoms isn't covered. Every energy here is DFT's, but which sites a saddle joins, and the stability of each point in other directions, rest on that corrected potential.", "left_out": "The energies have no zero-point or thermal part, and no spin–orbit coupling. The cell is neutral, and the surface has no defects but those named."}, "known_errors": ["Against 87 measured barriers on flat faces, mostly of metals, r²SCAN+rVV10's median error is 26% (0.08 eV), more often too high than too low, which misses our mark of 20%. Between cases that share an adatom or a substrate and differ by over 0.1 eV, it has the right order in 169 of 186 pairs, with a mean error of 47% of the mean difference. The measurements have errors too, and those of different laboratories sometimes differ severalfold. Only 9 of them aren't on metals (Ge(001), Si(001), TiO2(110), graphene), and there the median error is 31% (0.09 eV), or 26% in PBEsol.", "Against 26 measured adsorption energies of metal atoms, nearly all on metals, r²SCAN+rVV10's median error is 26% (0.53 eV; always guessing the measured median gives 15%), and it binds too strongly in 21. That misses our mark of 10%.", "A harder search from other starts, begun on another potential, was made for 10 random cases of this sort. It changed 1 of 8 barriers by over 0.03 eV (+0.03 eV), and 1 more had a value in only one of the searches. Rearranged structures are only met by chance, and it met one over 0.1 eV below the usual search's lowest in none of those cases. In one its lowest site was 0.4 eV (15%) higher.", "In 5 random cases on sheets, a wider cell changed barriers by a mean of 0.01 eV (2% of their mean size) and at most 0.02 eV, and adsorption energies by a mean of 0.03 eV (1% of their mean size) and at most 0.08 eV. In 1 case the larger cell gave no barrier."], "meanings": "An adsorption energy is from the clean slab and the free atom, and is negative where the atom binds. A barrier for hopping is the highest saddle on the lowest route that was found from the adatom's lowest site to a copy of it, less that site's energy. A structure counts as rearranged, and not as a site, if an atom of the slab has left its place, or if the adatom lies over 2 Å below where it would touch the slab from above (by covalent radii).", "energies_eV": {"barrier for hopping, in the easiest direction": {"r²SCAN+rVV10": 0.007, "rev-vdW-DF2": 0.002, "PBEsol": 0.014}, "adsorption energy": {"r²SCAN+rVV10": -0.289, "rev-vdW-DF2": -0.184, "PBEsol": -0.162}}, "agreement_between_methods": ["The barrier for hopping spans 0.012 eV among these 3 methods.", "The adsorption energy spans 0.127 eV among these 3 methods, or 60% of their mean size.", "They agree on the sign of each energy that more than one of them gives."], "rates_per_second": {"about": "At 25, 100, 250 and 400 °C, for crossing one copy of that saddle from the site that its barrier counts from, by transition-state theory with no tunnelling or recrossing. The prefactors haven't been checked against measurements, and an error of 0.1 eV in a barrier changes a rate 49-fold at 25 °C and 5.6-fold at 400 °C.", "hopping, in the easiest direction": {"prefactor": "6.2e12, 7.8e12, 1.1e13, 1.4e13 (assumed to be kT/h, so these rates may be tenfold off or more)", "note": "The barrier is under 3 kT from 25 °C in r²SCAN+rVV10, rev-vdW-DF2 and PBEsol. The motion is then no longer by separate hops, and the rate is only a scale.", "r²SCAN+rVV10": "4.7e12, 6.3e12, 9.3e12, 1.2e13", "rev-vdW-DF2": "5.7e12, 7.3e12, 1.0e13, 1.4e13", "PBEsol": "3.6e12, 5.0e12, 8.0e12, 1.1e13", "fastest_over_slowest": "1.6, 1.5, 1.3, 1.2"}}, "routes_in_r²SCAN+rVV10": {"barrier for hopping, in the easiest direction": "Routes of this height span the whole plane. On the corrected potential one of them has 2 moves, of 1.4 and 1.4 Å, and advances by (-2.5, 0.0) Å."}, "sites_and_saddles_in_r²SCAN+rVV10": {"lowest site": {"place": "the site above C", "nearest_neighbours_A": "1 C at 2.59, 1 C at 2.99, 1 C at 3.00, 1 C at 3.01", "height_over_the_clean_slab's_outermost_atom_A": 2.62, "most_displaced_atom_of_the_slab": "C, by 0.03 Å", "adatom's_Bader_charge_e": 0.06, "adatom's_Hirshfeld_moment_muB": 0.8, "cell's_moment_muB": 0.99, "change_in_the_work_function_eV": -0.08, "atoms_around_the_adatom_A": "Ag 0.00 0.00 0.00; C 0.01 -0.03 -2.59; C -1.26 0.71 -2.62; C 1.28 0.71 -2.62; C 0.01 -1.50 -2.62; C -1.25 2.16 -2.62; C 1.28 2.16 -2.62; C -2.52 -0.03 -2.62; C 2.55 -0.03 -2.62; C -1.25 -2.22 -2.62; C 1.28 -2.22 -2.62; C 0.01 2.89 -2.62; C -2.52 -1.49 -2.62; C 2.54 -1.49 -2.62"}, "saddle of the hop": {"energy_over_the_lowest_site_eV": 0.007, "place": "a bond's middle", "nearest_neighbours_A": "2 C at 2.75, 1 C at 3.28, 1 C at 3.29", "height_over_the_clean_slab's_outermost_atom_A": 2.67, "most_displaced_atom_of_the_slab": "C, by 0.02 Å", "adatom's_Bader_charge_e": 0.04, "adatom's_Hirshfeld_moment_muB": 0.82, "cell's_moment_muB": 0.99, "change_in_the_work_function_eV": -0.06, "adatom's_rough_share_of_the_motion_along_the_path": 0.98, "atoms_around_the_adatom_A": "Ag 0.00 0.00 0.00; C 0.03 0.73 -2.65; C 0.03 -0.74 -2.65; C -1.23 1.46 -2.67; C -1.23 -1.47 -2.67; C 1.30 1.46 -2.67; C 1.30 -1.47 -2.67; C -2.50 0.72 -2.67; C -2.50 -0.74 -2.67; C 2.56 0.72 -2.67; C 2.56 -0.74 -2.67; C -1.23 2.91 -2.67; C -1.23 -2.93 -2.67; C 1.30 2.91 -2.67; C 1.30 -2.93 -2.67"}}, "in_the_other_searches": {"rev-vdW-DF2": {"lowest site": {"place": "the site above C", "nearest_neighbours_A": "1 C at 2.88, 2 C at 3.24, 1 C at 3.26", "size_of_the_adatom's_moment_muB": 0.84}, "saddle of the easiest hop": {"place": "a bond's middle", "nearest_neighbours_A": "1 C at 3.02, 1 C at 3.05, 1 C at 3.51, 1 C at 3.52, 1 C at 3.55, 1 C at 3.56", "size_of_the_adatom's_moment_muB": 0.86}}, "PBEsol": {"lowest site": {"place": "the site above C", "nearest_neighbours_A": "1 C at 2.38, 1 C at 2.84, 2 C at 2.85", "size_of_the_adatom's_moment_muB": 0.65}, "saddle of the easiest hop": {"place": "a bond's middle", "nearest_neighbours_A": "2 C at 2.50", "size_of_the_adatom's_moment_muB": 0.65}}}, "clean_surface": {"work_function_eV": {"r²SCAN+rVV10": 4.52, "rev-vdW-DF2": 4.64, "PBEsol": 4.55}}, "free_atom": {"moment_muB": {"r²SCAN+rVV10": 1.0, "rev-vdW-DF2": 1.0, "PBEsol": 1.0}}, "run_times": ["r²SCAN+rVV10 scan of a sheet's lattice constant in the DFT code (2 atoms): 6 s on 8 vCPUs (AMD EPYC).", "r²SCAN+rVV10 relaxation of a clean slab (50 atoms): 73 s on 16 vCPUs (AMD EPYC).", "search for sites and paths on the learned potential PET-MAD-S v1.6.0 (51 atoms): 57 s on 8 vCPUs (AMD EPYC).", "r²SCAN+rVV10 single points that steer the search in the DFT code, 4 runs (51 atoms): 9 to 18 s each on one H100.", "search for sites and paths on the learned potential PET-MAD-S v1.6.0, corrected to the DFT points so far, 8 runs (51 atoms): 70 to 129 s each on 8 vCPUs (AMD EPYC, Intel Xeon).", "r²SCAN+rVV10 points that settle a minimum, and its search for lower states, in the DFT code, 2 runs (51 atoms): 29 to 32 s each on one H100.", "r²SCAN+rVV10 points that settle a saddle, and its search for lower states, in the DFT code (51 atoms): 55 s on one H100.", "r²SCAN+rVV10 single point of a clean slab, with the search for lower states, in the DFT code (50 atoms): 73 s on 16 vCPUs (AMD EPYC).", "r²SCAN+rVV10 states of a free atom in the DFT code (1 atoms): 28 s on 8 vCPUs (AMD EPYC).", "r²SCAN+rVV10 single points for the adatom's vibrations in the DFT code, 2 runs (51 atoms): 19 to 28 s each on one H100.", "rev-vdW-DF2 scan of a sheet's lattice constant in the DFT code (2 atoms): 8 s on 8 vCPUs (AMD EPYC).", "rev-vdW-DF2 relaxation of a clean slab, 2 runs (50 atoms): 15 to 182 s each on 16 vCPUs (AMD EPYC).", "rev-vdW-DF2 single point of a clean slab, with the search for lower states, in the DFT code (50 atoms): 50 s on 16 vCPUs (AMD EPYC).", "rev-vdW-DF2 states of a free atom in the DFT code (1 atoms): 23 s on 8 vCPUs (AMD EPYC).", "rev-vdW-DF2 points that settle a minimum, and its search for lower states, in the DFT code, 2 runs (51 atoms): 42 to 47 s each on one H100.", "rev-vdW-DF2 points that settle a saddle, and its search for lower states, in the DFT code, 2 runs (51 atoms): 49 to 68 s each on one H100.", "rev-vdW-DF2 single points that steer the search in the DFT code (51 atoms): 12 s on one H100.", "PBEsol scan of a sheet's lattice constant in the DFT code (2 atoms): 5 s on 8 vCPUs (AMD EPYC).", "PBEsol relaxation of a clean slab, 2 runs (50 atoms): 15 to 53 s each on 16 vCPUs (AMD EPYC, Intel Xeon).", "PBEsol single point of a clean slab, with the search for lower states, in the DFT code (50 atoms): 50 s on 16 vCPUs (Intel Xeon).", "PBEsol states of a free atom in the DFT code (1 atoms): 9 s on 8 vCPUs (AMD EPYC).", "PBEsol points that settle a minimum, and its search for lower states, in the DFT code, 3 runs (51 atoms): 35 to 40 s each on one H100.", "PBEsol points that settle a saddle, and its search for lower states, in the DFT code, 2 runs (51 atoms): 28 to 54 s each on one H100.", "PBEsol single points that steer the search in the DFT code (51 atoms): 16 s on one H100."]}